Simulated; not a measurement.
{"formula": "SrHoIO6", "space_group": "P-31c", "property": "band gap", "method": {"name": "HSE06, without phonons or spin–orbit coupling, but for the values that name the coupling", "program": "our DFT code", "known_error": "In our tests on crystals other than halides to which it gave 4 to 6 eV, HSE06 missed 14 measured band gaps by 0.4 eV on average, nearly always too narrow, and 28 edges of absorption by as much, either way."}, "notes": ["Real 4f levels can lie within the gap, and absorb light below it.", "The remaining notes are on the crystal's structure and ground state.", "Ho is calculated as trivalent, with its 4f electrons held in the core, so their moment and levels are left out. Its PAW file is pslibrary's, regenerated with an added f projector that was set by agreement with VASP.", "The ground state's values with spin–orbit coupling are our DFT code's without it, plus the changes that VASP finds in r²SCAN, since our DFT code can't add it with our PAW files that hold 4f electrons in the core."], "caution": "Some of these results are doubtful; see the notes after them.", "values": {"band_gap_eV": 4.54, "gap_type": "indirect", "valence_top_at": "M", "conduction_bottom_at": "Γ", "least_direct_gap_eV": 4.65, "least_direct_gap_at": "Γ", "band_gap_with_spin_orbit_eV": 4.54, "least_direct_gap_with_spin_orbit_eV": 4.63}, "structure": {"cell": {"a": 5.584, "c": 10.147}, "sites": [["Sr", "2b", 0, 0, 0], ["Ho", "2c", "1/3", "2/3", 0.25], ["I", "2d", "2/3", "1/3", 0.25], ["O", "12i", 0.0485, 0.3962, 0.6446]], "relaxed_in": "r²SCAN", "starting_structure": "a calculated one from the Alexandria database"}, "ground_state": {"method": "r²SCAN", "program": "our DFT code", "energy_above_hull_meV_per_atom": 0, "band_gap_eV": 3.35, "band_gap_with_spin_orbit_eV": 3.35, "magnetic_order_without_4f_moments": "none"}, "notes_on_the_results": {"notes": ["Spin–orbit coupling doesn't change the gap in VASP's r²SCAN on this structure, and so is taken not to change HSE06's. That is only an estimate. The least direct gap with it is estimated in the same way. The coupling can't be added in our DFT code, since our PAW files with 4f electrons in the core are only scalar-relativistic."]}, "run_times": {"this_property": ["Our DFT code, HSE06 single point (18 atoms, 32 k-points): 29 s on 16 vCPUs (Intel Xeon)."]}}